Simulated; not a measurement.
{"formula": "Sb2Se3", "space_group": "Pnma", "property": "spin–orbit splittings at the band edges", "method": {"name": "r²SCAN with spin–orbit coupling", "program": "dft", "known_error": "In our tests on 11 semiconductors with no atom heavier than tellurium, r²SCAN's split-off energies were typically 5% under the measured ones (in Carrier and Wei, arXiv:cond-mat/0403409), while its gaps are usually too narrow, and its spin splittings have had only one test against measurement (Sakano et al., arXiv:1205.3005)."}, "notes": ["The bands, and so the gap, were made self-consistent with spin–orbit coupling, with no atom moved.", "The crystal has an inversion, which with time reversal keeps every level twofold, so no band's spins are split.", "Coordinates of k are in the reciprocal axes of the conventional cell.", "The remaining notes are on the crystal's structure and ground state.", "A crystal with this formula and space group has been made, but this one began from another, predicted structure, and needn't have the same arrangement of atoms."], "caution": "The crystal's structure or ground state is in some doubt; see the notes after the results.", "structure": {"cell": {"a": 12.352, "b": 3.83, "c": 12.606}, "sites": [["Sb", "4c", 0.0253, 0.25, 0.2429], ["Sb", "4c", 0.2585, 0.25, 0.0665], ["Se", "4c", 0.3853, 0.25, 0.5311], ["Se", "4c", 0.2333, 0.25, 0.2709], ["Se", "4c", 0.5165, 0.25, 0.8826]], "relaxed_in": "r²SCAN+rVV10", "starting_structure": "a calculated one from the Alexandria database"}, "values": {"r²SCAN_gap_without_the_coupling_eV": 0.52, "r²SCAN_gap_with_the_coupling_eV": 0.45, "valence_top_at": "near k = (0.21, 0, 0)", "conduction_bottom_at": "Γ", "valence_spin_splitting_meV": 0, "valence_spin_splitting_coefficient_α_eV_Å": 0, "conduction_spin_splitting_meV": 0, "conduction_spin_splitting_coefficient_α_eV_Å": 0}, "measured": ["Measured: band gap 1.2 eV (orthorhombic, 0 K, approximate).", "Measured: band gap 1.2 eV (orthorhombic).", "Measured: band gap 1.2 eV (300 K)."], "ground_state": {"method": "r²SCAN+rVV10", "program": "dft", "energy_above_hull_meV_per_atom": 68, "magnetic_order": "none"}, "notes_on_the_results": {"notes": ["Without the coupling, neither edge is a threefold level that lies clear of the other bands, so no split-off energy is given.", "The remaining notes are on the crystal's structure and ground state.", "The crystal's relaxation moved far from the starting structure.", "The crystal lies 68 meV per atom above another structure of this formula, a measured one (COD 1537807) in space group Pnma too but with its atoms arranged differently.", "In r²SCAN+rVV10, a gap as narrow as this crystal's is often half the real one, or less."]}, "run_times": {"this_property": ["r²SCAN single point (20 atoms, 20 k-points): 18 s on 4 vCPUs (AMD EPYC).", "r²SCAN single point (20 atoms, 90 k-points): 16 s on 16 vCPUs (AMD EPYC).", "r²SCAN single point with band energies, 2 runs (20 atoms, 40 k-points): 9 s (bands at 17 k-points) and 28 s (bands at 75 k-points) on 16 vCPUs (AMD EPYC).", "r²SCAN single point with band energies (20 atoms, 40 k-points, bands at 7 k-points): 31 s on 4 vCPUs (AMD EPYC).", "r²SCAN+SOC single point with band energies (20 atoms, 32 k-points, with a search for the band edges over many further k-points): 36 s on 16 vCPUs (AMD EPYC).", "Together these used 27 vCPU-minutes."]}}